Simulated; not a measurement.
{"step": "Cu(dmap)2* → Cu(CH3N(CH3)CH2C(CH3)O)(dmap)* + H*", "covered_by": "C2H5*, 10 in the cell, or 5.5 a nm²", "abbreviations": {"dmap": "1-dimethylamino-2-propoxide, C5H12NO"}, "face": "θ-CuAl₂(001)", "about": "Part of a network of reactions for the thermal atomic layer deposition of CuAl2 on itself. The slab was cut from the crystal at rev-vdW-DF2's lattice (a = 6.044, c = 4.870 Å), and is 7.1 Å thick, with its lowest 55% of atoms held and Al outermost. In rev-vdW-DF2 it had the lowest surface energy of 29 endings of 9 low-index faces that aren't polar, each in its smallest cell, at chemical potentials midway between those of the film's equilibria with its two neighbouring solids. In rev-vdW-DF2's tests of this slab with Cl, CO and an adatom, a finer k-mesh than the energies' moved an energy of adsorption by up to 0.07 eV (5.8%), a wider cell (where the site was the same) by 0.02 eV (1.8%), and more held layers by 0.10 eV (8.0%), where the percentages are of those energies' mean size. The film is taken to be this form of the crystal, though it may grow in another, or be amorphous.", "method": "Plane-wave PAW DFT in our DFT code. rev-vdW-DF2 made the structures and vibrations, from starts that learned potentials proposed, and r²SCAN+rVV10, optB88-vdW and RPBE are single points on those structures. optB88-vdW is close kin to rev-vdW-DF2, so their agreement shows little. RPBE has no dispersion, so it binds large fragments too weakly, to the slab and to each other. A star marks what is adsorbed. Energies are electronic, with no zero-point energy unless they say so. PET-MAD ran with D3 dispersion. The slab is Al80Cu30, with its lowest 60 atoms held, in a cell of 1.83 nm² by 27.5 Å, with a dipole correction. Its k-mesh is 2×2 shifted for structures and 3×3 for energies, which are extrapolated from a Gaussian smearing of 0.2 eV. Each energy had a search for lower electronic states. rev-vdW-DF2's also tested for a magnet, and the other methods have spin only where it found one. In a bond or a structure the slab's atoms are marked (s) and the layer's (l), and z is from the slab's highest atom under the layer alone. Atoms count as bonded within 1.22 times the sum of their covalent radii plus 0.1 Å, and hollows of different stacking aren't told apart. Wavenumbers are with the slab held still, so by the reduced mass the stretch of a bond to one of its atoms is too low, by up to about half where that atom is much the lighter. The layer is held still too, so the stretch of a heavy atom's bond to one of its light atoms can be several times too low. The layer's copies are spectators, and whatever the equation names is added to them. Every structure has that same count, which stay whole on the slab but are arranged anew, and its energy is taken against the layer alone, as its own search arranged it, which needn't be the lowest way. What is added can squeeze the spectators into the rest of a small cell, which can cost more than on a wide face at this coverage. Only a metal atom that is added, bare or in a complex, may bond to spectators, and not if one of its ligands is their like. Any other bond to one counts as another species, and so as another step. Whether such a layer would form, or last at a process's temperature, isn't tested here. Each reactant and product is at its lowest found, in a cell of its own with the whole layer. But Cu(dmap)2* was sought by landing the free molecule, so a lower form may lie behind a barrier. A path may pass through such a form, and the values still count from the given one.", "the_layer_alone_in_rev-vdW-DF2": {"copies_by_their_bonds": {"C to 1 Al": 10}, "it_rebuilds_the_face": "It moves atoms of the slab by up to about 1.0 Å."}, "search": "The learned potential PET-MAD began 18 scans and 40 guesses with the bonds half made, tried tops in 112 further arrangements of the spectators, and refined the lowest. A further search put DFT's top on the clean face among the spectators. DFT tried only the lowest few paths, and a lower one may exist. Moves between sites, of the spectators too, are taken to be faster than the step.", "known_errors": ["Against 15 barriers of small molecules on Ru, Rh, Ir and NiAl, derived from measurements (three are those of functionals that match molecular beams, one of them RPBE), the mean absolute error was 0.41 eV (46% of the mean size) in rev-vdW-DF2, 0.50 (55%) in r²SCAN+rVV10, 0.35 (39%) in optB88-vdW and 0.16 (18%) in RPBE. On average rev-vdW-DF2 put the 7 from the gas 0.56 eV (77%) too low, the 5 splittings on the surface 0.29 eV (31%) too low and the 3 recombinations 0.28 eV (22%) too high. In rev-vdW-DF2, 29 differences between them of over 0.2 eV (0.87 on average) were 58% off, and 86% had the right sign. So rev-vdW-DF2 missed our pass mark (0.2 eV and 25%, with differences under 50% off and 85% right in sign). RPBE met it. Trends between faces are barely tested. No measured case had a halogen, a precursor or a large ligand, or was on Mo or a silicide.", "In all 26 whole reactions that were checked against tabulated enthalpies (of metal halides, carbonyls and RuO₄), all four methods put the way from the gaseous precursor to the film too far uphill, by a mean 1.6 to 1.9 eV a molecule (47% to 57% of the mean size). Their spread doesn't show this error, and how it's shared among the steps is unknown.", "That check is of clean faces. Among spectators only two values were checked, water's binding among O on Ru and CO's barrier to burning among O on Rh (with 0.44 of a layer, against the measured 0.5), and the mean absolute error was 0.18 eV (20% of the mean size) in rev-vdW-DF2, 0.33 (37%) in r²SCAN+rVV10, 0.18 (21%) in optB88-vdW and 0.27 (30%) in RPBE. These are too few for a pass.", "A lower arrangement may exist. A fragment that is no step's reactant has seldom had such a start.", "Of 161 random states and tops on covered faces, a search twice as long from another seed found one lower by over 0.1 eV for 29 (18%), by 1.12 eV at most, and only a higher one for 25. It found one for 1 of the 2 that had none.", "In 14 random cases with no spin in the narrower cells, VASP's r²SCAN+rVV10 gave the saddles' heights over their two ends within 0.008 eV of this program's on average (1.0% of their mean size), and 0.04 eV at worst."], "outcome": "The top is a saddle that was converged on DFT's forces, with a negative curvature along its mode. DFT relaxations from its two sides gave the structures before and after it. Those could stop at 0.05 eV/Å, so either may be a shelf and no true minimum.", "top_above_the_reactants_eV": {"covered": {"rev-vdW-DF2": 2.14, "r²SCAN+rVV10": 2.11, "optB88-vdW": 2.17, "RPBE": 2.22, "range": "0.11 eV, 5% of their mean size (0.06 eV without RPBE)"}, "clean": {"rev-vdW-DF2": 1.51, "r²SCAN+rVV10": 1.81, "optB88-vdW": 1.43, "RPBE": 1.34}}, "top_above_the_free_molecule_eV": {"covered": {"rev-vdW-DF2": 1.17, "r²SCAN+rVV10": 0.69, "optB88-vdW": 0.93, "RPBE": 5.23, "range": "4.54 eV, 226% of their mean size (0.48 eV without RPBE)", "signs": "agree"}, "clean": {"rev-vdW-DF2": -3.34, "r²SCAN+rVV10": -3.24, "optB88-vdW": -3.59, "RPBE": -1.3}}, "rise_of_the_top_from_the_clean_face_eV": {"rev-vdW-DF2": 4.51, "r²SCAN+rVV10": 3.94, "optB88-vdW": 4.52, "RPBE": 6.54, "range": "2.60 eV, 53% of their mean size (0.58 eV without RPBE)", "signs": "agree"}, "rates": {"about": "By transition-state theory, at kT/h over the highest in free energy of the top and the two sides, with no tunnelling, diffusion or count of equivalent paths. Where two fragments meet, a constant is per site, and is to be multiplied by both coverages. The adsorbate's atoms vibrate harmonically on a rigid slab, with imaginary modes and those under 50 cm⁻¹ raised to that, which understates the entropy of what is loosely bound. They leave out the layer's own vibrations and the entropy of its arrangements. The products apart have no energy here, so no rise to them is counted.", "°C": [200, 300, 400], "forward": {"rev-vdW-DF2_zero_point_change_to_the_top_eV": -0.23, "rev-vdW-DF2_prefactor_over_the_top_at_300_°C_per_s": "1.4e+13", "log10_rate_constant_per_s": {"rev-vdW-DF2": [-7.4, -3.7, -1.1], "r²SCAN+rVV10": [-7.0, -3.4, -0.8], "optB88-vdW": [-7.7, -4.0, -1.3], "RPBE": [-8.2, -4.4, -1.7], "range": [1.2, 1.0, 0.9], "range_without_RPBE": [0.7, 0.6, 0.5]}}, "from_the_gas": {"about": "Of an ideal gas that is trapped at every collision, and then either leaves or takes this step, on 15 sites a nm². It assumes a free way to where the path begins, which may be a ready hole in the layer, so the real chance may be orders of magnitude lower.", "collisions_per_site_and_s_at_10_Pa": [4900.0, 4500.0, 4100.0], "log10_chance_per_collision_if_the_way_in_is_free": {"rev-vdW-DF2": [-19.4, -17.3, -15.7], "r²SCAN+rVV10": [-14.3, -13.1, -12.2], "optB88-vdW": [-16.9, -15.2, -13.9], "RPBE": [-62.7, -53.0, -46.2], "range": [48.4, 39.9, 34.0], "range_without_RPBE": [5.1, 4.2, 3.5]}}}, "in_rev-vdW-DF2": {"apart": {"Cu(dmap)2*": "Cu to 3 Al; O to 1 Al; O to 2 Al"}, "along_the_path": {"before": {"eV_against_the_top_on_the_structures_mesh": -2.02, "parting_C25–H26_Å": 1.11, "bonded": "Cu to 3 Al; O to 1 Al; O to 2 Al"}, "top": {"eV_against_the_top_on_the_structures_mesh": 0.0, "parting_C25–H26_Å": 2.34, "bonded": "Cu to 3 Al; O to 1 Al; H to 1 Al; O to 2 Al"}, "after": {"eV_against_the_top_on_the_structures_mesh": -0.27, "parting_C25–H26_Å": 3.83, "bonded": "Cu to 3 Al; O to 1 Al; H to 2 Al; O to 2 Al"}}, "at_the_top": {"bonds_to_the_slab_Å": {"Cu1–Al(s)": [2.44, 2.5, 2.57], "O8–Al(s)": [1.84], "H26–Al(s)": [1.63], "O27–Al(s)": [1.9, 1.97]}, "own_bonds_Å": {"C2–C6": 1.53, "Cu1–O8": 2.19, "C6–O8": 1.46, "C6–C9": 1.55, "C9–N12": 1.47, "N12–C13": 1.46, "N12–C17": 1.46, "C21–C25": 1.49, "C25–O27": 1.4, "C25–C28": 1.5, "Cu1–N31": 2.09, "C28–N31": 1.49, "N31–C32": 1.47, "N31–C36": 1.48}, "bader_charge_e": -2.74, "bader_charges_e": {"Cu1": -0.45, "C2": 0.01, "C6": 0.48, "O8": -1.3, "C9": 0.32, "N12": -0.93, "C13": 0.33, "C17": 0.33, "C21": 0.01, "C25": 0.45, "O27": -1.46, "C28": 0.29, "N31": -0.95, "C32": 0.3, "C36": 0.29}, "work_function_eV": {"the_layer_alone": 4.19, "with_it": 3.36}, "moment_of_the_cell_μB": 0.77, "wavenumbers_cm-1": "235i 65 73 96 102 105 117 130 135 146 160 167 171 184 188 204 222 231 233 246 251 263 265 297 301 308 335 352 366 389 391 406 412 439 457 470 487 505 573 585 610 780 836 842 855 883 902 910 936 988 994 1008 1014 1018 1031 1078 1081 1090 1094 1133 1141 1142 1160 1185 1198 1225 1237 1262 1274 1292 1307 1341 1354 1360 1365 1388 1390 1395 1404 1414 1416 1420 1427 1428 1434 1436 1439 1442 1449 1452 1455 1461 1466 1607 2791 2794 2810 2867 2878 2892 2903 2920 2948 2953 2977 2981 2987 2996 3010 3020 3027 3045 3048 3063 3066 3075 3104", "to_the_nearest_spectators_Å": ["H29–H(l) 1.86", "H5–H(l) 1.87", "H26–H(l) 1.95"], "structure_Å": "Cu1 0.00 0.00 1.43; C2 -2.64 -1.21 4.02; H3 -1.56 -1.30 4.17; H4 -3.11 -1.17 5.01; H5 -2.99 -2.12 3.52; C6 -2.96 0.05 3.21; H7 -4.00 0.03 2.85; O8 -2.10 0.13 2.04; C9 -2.83 1.31 4.11; H10 -2.06 1.14 4.90; H11 -2.49 2.15 3.49; N12 -4.08 1.73 4.77; C13 -3.86 3.00 5.46; H14 -3.12 2.91 6.28; H15 -4.81 3.34 5.90; H16 -3.51 3.76 4.76; C17 -4.61 0.77 5.73; H18 -4.89 -0.17 5.25; H19 -5.51 1.20 6.19; H20 -3.88 0.55 6.55; C21 2.29 4.26 2.43; H22 3.11 4.11 3.14; H23 1.51 4.85 2.96; H24 2.67 4.88 1.60; C25 1.75 2.96 1.95; H26 3.70 2.14 0.95; O27 1.19 2.99 0.67; C28 1.08 2.18 3.05; H29 0.01 2.46 3.13; H30 1.57 2.52 3.98; N31 1.13 0.69 3.04; C32 2.54 0.27 2.98; H33 2.60 -0.81 3.10; H34 3.10 0.75 3.80; H35 2.97 0.59 2.02; C36 0.60 0.23 4.33; H37 1.23 0.62 5.16; H38 -0.42 0.58 4.47; H39 0.62 -0.87 4.37; Al(s) 0.43 1.63 -0.42; Al(s) -2.27 -0.13 0.23; Al(s) 0.55 -1.13 -0.67; Al(s) 3.77 2.21 -0.68; Al(s) 1.45 4.42 -0.67; H(l) -1.23 3.14 1.93; H(l) -3.37 -3.23 2.07; H(l) 4.78 3.65 1.56"}}, "notes": ["In RPBE the reactant lies above the free molecule at this structure, so barriers and rates from that state mean little there."], "doubts": ["Some of these results are doubtful; see the notes after them."], "notes_on_the_results": {"doubts": ["Cu(dmap)2*, with the layer, moves an atom of the slab by about 1.17 Å, so it doesn't simply lie on the face as that was cut.", "In rev-vdW-DF2 1 of 4 starts of Cu(dmap)2* didn't stay as they were. The lowest of those became Cu(dmap)* + dmap*, 0.39 eV above the given state, which may be short-lived.", "On PET-MAD 33 of 112 starts of Cu(dmap)2* broke up, so it may split where it reaches the slab, as most of those starts put it in a ready hole in the layer. Its state is only the lowest that stayed whole.", "Cu(dmap)2* on the clean face is 0.27 eV higher in rev-vdW-DF2 in the lowest pose found with no bond past the usual limit.", "The top, with the layer, moves an atom of the slab by about 1.13 Å, so it doesn't simply lie on the face as that was cut."]}, "run_times": ["a search for a fragment's layers with the learned potential PET-MAD (250 atoms): 13,438 s on 16 vCPUs (AMD EPYC).", "anneals by molecular dynamics, and relaxations with a learned potential, and not DFT (180 atoms): 145 s on one shared H100.", "relaxations with a learned potential, and not DFT (180 atoms): 3 s on one shared H100.", "rev-vdW-DF2 relaxation of a slab in our DFT code, 5 runs (180 atoms): 148 to 923 s each on 16 vCPUs (AMD EPYC, Intel Xeon).", "rev-vdW-DF2 single point on a slab in our DFT code, with a search for lower electronic states, 3 runs (180 atoms): 61 to 376 s each on 16 vCPUs (AMD EPYC).", "a search for a fragment's poses with the learned potential PET-MAD (149 atoms): 1,717 s on 16 vCPUs (AMD EPYC).", "a search for a step's saddles with the learned potential PET-MAD, 3 runs (149 to 219 atoms): 1,808 to 4,559 s each on 16 vCPUs (AMD EPYC, Intel Xeon).", "a search for a fragment's poses among spectators with the learned potential PET-MAD (219 atoms): 7,949 s on 16 vCPUs (AMD EPYC).", "rev-vdW-DF2 search for a saddle and its ends in our DFT code, with the learned potential PET-MAD choosing the steps (219 atoms): 7,963 s on 16 vCPUs (Intel Xeon).", "r²SCAN+rVV10 single point on a slab in our DFT code, with a search for lower electronic states (180 atoms): 336 s on 16 vCPUs (AMD EPYC).", "optB88-vdW single point on a slab in our DFT code, with a search for lower electronic states (180 atoms): 128 s on 16 vCPUs (Intel Xeon).", "RPBE single point on a slab in our DFT code, with a search for lower electronic states (180 atoms): 129 s on 16 vCPUs (AMD EPYC).", "rev-vdW-DF2 single point on a slab in our DFT code, with a search for lower electronic states (219 atoms): 236 s on 32 vCPUs (AMD EPYC).", "r²SCAN+rVV10 single point on a slab in our DFT code, with a search for lower electronic states (219 atoms): 343 s on 32 vCPUs (Intel Xeon).", "optB88-vdW single point on a slab in our DFT code, with a search for lower electronic states (219 atoms): 212 s on 32 vCPUs (AMD EPYC).", "RPBE single point on a slab in our DFT code, with a search for lower electronic states (219 atoms): 141 s on 32 vCPUs (AMD EPYC).", "rev-vdW-DF2 force constants of an adsorbate by finite differences in our DFT code, 7 runs (219 atoms): 1,633 to 2,883 s each on 16 vCPUs (AMD EPYC, Intel Xeon)."]}